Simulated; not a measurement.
{"series": "In in the voids of amorphous W–N", "what_changes": "the share of N", "about": "These values are gathered from the members' own records, and the series may have further members that aren't given here. A pair of members is compared in the methods that have both. The methods disagree on it if two put it in opposite orders, each by more than any stated margin, and it's otherwise too close to tell if one is within that margin. Signs are counted likewise. A percentage is null where the mean size is within the margin. Agreement between methods doesn't show that they're right.", "quantities": [{"quantity": "the mean solution energy of an extra atom that was put into a void, against its element, in eV", "methods_and_checks": ["Plane-wave PAW DFT, on paths that a learned potential proposed, in cells of 100 to 120 atoms that learned potentials quenched. The other methods are single points on them, and PBEsol's and RPBE's are scaled to their own volumes. This missed its check. It rests on three loose measurements of Cu's activation energy, with a mark of 25% on average. The last probably includes the energy of solution, and our mean top over the element is 58% under it. We found no value that we could use for amorphous Ta–N, Ta–Si–N, Ti–Si–N, W–N or a carbide. In 32 scored cases in metallic glasses the same barrier was on average 53% off, and too low in all. So these single hops' barriers and rates shouldn't be taken for those of long-range diffusion. No solution energy was checked. Sites differ, so in nitrides and carbides a case's mean solution energy has a standard error of about 0.24 eV (34% of its typical size), and its mean barrier one of 0.23 eV (18%). In other hosts those are 0.16 eV (26%) and 0.18 eV (16%)."], "members": [{"member": "amorphous W₄N", "note": "In 4 of 6 places it took a host atom's site. Its record has doubts on 2 of 6 places.", "r²SCAN": 1.57, "PBEsol": 1.42, "RPBE": 1.74}, {"member": "amorphous W₂N", "note": "In 1 of 6 places it took a host atom's site. Its record has doubts on 3 of 6 places.", "PBEsol": 0.89, "RPBE": 1.39}, {"member": "amorphous WN", "note": "Its record has doubts on 3 of 6 places.", "r²SCAN": 1.93, "PBEsol": 1.59, "RPBE": 2.17}]}, {"quantity": "the mean barrier of the lowest single hop that was found from where it came to rest, in eV", "methods_and_checks": ["Plane-wave PAW DFT, on paths that a learned potential proposed, in cells of 100 to 120 atoms that learned potentials quenched. The other methods are single points on them, and PBEsol's and RPBE's are scaled to their own volumes. This missed its check. It rests on three loose measurements of Cu's activation energy, with a mark of 25% on average. The last probably includes the energy of solution, and our mean top over the element is 58% under it. We found no value that we could use for amorphous Ta–N, Ta–Si–N, Ti–Si–N, W–N or a carbide. In 32 scored cases in metallic glasses the same barrier was on average 53% off, and too low in all. So these single hops' barriers and rates shouldn't be taken for those of long-range diffusion. No solution energy was checked. Sites differ, so in nitrides and carbides a case's mean solution energy has a standard error of about 0.24 eV (34% of its typical size), and its mean barrier one of 0.23 eV (18%). In other hosts those are 0.16 eV (26%) and 0.18 eV (16%)."], "members": [{"member": "amorphous W₄N", "note": "In 4 of 6 places it took a host atom's site. Its record has doubts on 2 of 6 places.", "PBEsol": 2.48, "RPBE": 2.4}, {"member": "amorphous W₂N", "note": "In 1 of 6 places it took a host atom's site. Its record has doubts on 3 of 6 places.", "r²SCAN": 2.75, "PBEsol": 2.72, "RPBE": 2.53}, {"member": "amorphous WN", "note": "Its record has doubts on 3 of 6 places.", "r²SCAN": 1.78, "PBEsol": 1.77, "RPBE": 1.63}]}, {"quantity": "the mean energy at that hop's top, against the guest's element, in eV", "methods_and_checks": ["Plane-wave PAW DFT, on paths that a learned potential proposed, in cells of 100 to 120 atoms that learned potentials quenched. The other methods are single points on them, and PBEsol's and RPBE's are scaled to their own volumes. This missed its check. It rests on three loose measurements of Cu's activation energy, with a mark of 25% on average. The last probably includes the energy of solution, and our mean top over the element is 58% under it. We found no value that we could use for amorphous Ta–N, Ta–Si–N, Ti–Si–N, W–N or a carbide. In 32 scored cases in metallic glasses the same barrier was on average 53% off, and too low in all. So these single hops' barriers and rates shouldn't be taken for those of long-range diffusion. No solution energy was checked. Sites differ, so in nitrides and carbides a case's mean solution energy has a standard error of about 0.24 eV (34% of its typical size), and its mean barrier one of 0.23 eV (18%). In other hosts those are 0.16 eV (26%) and 0.18 eV (16%)."], "members": [{"member": "amorphous W₄N", "note": "In 4 of 6 places it took a host atom's site. Its record has doubts on 2 of 6 places.", "r²SCAN": 4.13, "PBEsol": 3.89, "RPBE": 4.13}, {"member": "amorphous W₂N", "note": "In 1 of 6 places it took a host atom's site. Its record has doubts on 3 of 6 places.", "r²SCAN": 3.95, "PBEsol": 3.62, "RPBE": 3.93}, {"member": "amorphous WN", "note": "Its record has doubts on 3 of 6 places.", "r²SCAN": 3.71, "PBEsol": 3.37, "RPBE": 3.8}], "agreement": {"margin": 0.05, "all methods": {"on_each_member's_sign": {"agree": 3, "disagree": 0}, "on_each_pair's_order": {"agree": 3, "disagree": 0}}, "PBEsol against r²SCAN": {"on_each_member's_sign": {"agree": 3, "disagree": 0}, "on_each_pair's_order": {"agree": 3, "disagree": 0}, "mean_difference": -0.303, "mean_absolute_difference_as_percent_of_the_mean_size": 7.7, "mean_absolute_difference_in_changes_between_members_as_percent_of_their_mean_size": 23.8}, "RPBE against r²SCAN": {"on_each_member's_sign": {"agree": 3, "disagree": 0}, "on_each_pair's_order": {"agree": 3, "disagree": 0}, "mean_difference": 0.0233, "mean_absolute_difference_as_percent_of_the_mean_size": 0.9, "mean_absolute_difference_in_changes_between_members_as_percent_of_their_mean_size": 26.2}}}]}